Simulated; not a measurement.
{"formula": "Eu3S4", "space_group": "I-43d", "property": "relaxed structure and ground state", "method": {"name": "LDA", "program": "dft", "in_general": "The crystal is relaxed with density functional theory in a plane-wave PAW code, using LDA, the local density approximation, with spin. DFT starts from a learned potential's guess (PET-MAD or PET-OMat) where that lies near the starting structure, and from the starting structure too where the guess goes far. A few collinear magnetic orders are tried wherever a moment survives, and the relaxation keeps the starting symmetry unless such an order lowers it. All this is at 0 K, for perfectly ordered crystals, without zero-point energy, spin–orbit coupling, a Hubbard U or long-range dispersion forces.", "caveats": ["The ground state's runs didn't search the filling of the open d or f shell, so a state of lower energy, perhaps with a gap, may have been missed.", "Its PAW files were made for PBE, and in tests two programs' LDA formation energies typically differed by 0.01 eV per atom, and by 0.02 in oxides."]}, "caution": "Some of these results are doubtful; see the notes after them.", "structure": {"cell": {"a": 8.305}, "sites": [["Eu", "12a", 0.375, 0, 0.25], ["S", "16c", 0.0749, 0.0749, 0.0749]], "relaxed_in": "LDA", "starting_structure": "a measured one from the Crystallography Open Database", "before_relaxation": {"space_group": "I-43d", "cell": {"a": 8.527}, "sites": [["Eu", "12a", 0.375, 0, 0.25], ["S", "16c", 0.0721, 0.0721, 0.0721]]}}, "values": {"volume_Å3_per_atom": 20.46, "density_g_per_cm3": 6.77, "formation_energy_eV_per_atom": -2.136, "band_gap_eV": 0.0, "magnetic_order": "ferromagnetic", "net_spin_moment_μB_per_formula_unit": 19.0, "largest_atomic_spin_moment_μB": 6.39}, "measured": ["Measured at an unlisted temperature: a = 8.527 Å (Palazzi and Jaulmes, Materials Research Bulletin 13, 1153, 1978; COD 1525042). The relaxed volume is 7.6% smaller. In the measured cell, the relaxed fractional coordinates put every atom within 0.05 Å of its measured place."], "notes_on_the_results": {"notes": ["Relaxed Eu₃S₄: space group I-43d, 14 atoms in the primitive cell, 20.46 Å³ per atom, 6.77 g/cm³", "Neighbours: Eu has 8 S (4 at 2.80 and 4 at 2.95 Å). S has 6 Eu (3 at 2.80 and 3 at 2.95 Å). The shortest Eu–Eu distance is 3.88 Å.", "Formation energy: −2.136 eV per atom, from bcc Eu (space group Im-3m, antiferromagnetic in LDA) and orthorhombic S₈ (space group Fddd).", "A moment of about 6 μB marks Eu as trivalent, or nearly so. The real trivalent ion has no moment in its ground state, since its orbital moment, which is left out here, cancels its spin. Functionals also tend to put its one empty majority-spin 4f level too low, which can make a gap far too narrow.", "Magnetism: ferromagnetic, with a net moment of 19.00 μB per formula unit (μ₀M = 1.546 T). The pairs that S bridges at over 140° are Eu–S–Eu at 5.69 Å (163°). The moments within atomic spheres, whose radii are about 0.4 of each atom's shortest bond and so grow with it, are Eu 6.39, S −0.15 μB.", "This is the lowest state found from 13 collinear starts. On the structure relaxed from parallel spins, rougher runs with fewer k-points give the states these energies in meV per Eu, by the share of Eu–Eu pairs that are opposed: parallel, 0; half at 3.88 Å, half at 4.64 Å and half at 5.69 Å, +63; 2/3 at 3.88 Å, none at 4.64 Å and 2/3 at 5.69 Å, +64; half at 3.88 Å, all at 4.64 Å and half at 5.69 Å, +66. With each relaxed and with the full k-points, the best other state lies 62 meV per Eu higher. The list leaves out further states, from +69 up.", "Band gap (LDA): none, as the valence and conduction bands overlap, by at least 0.11 eV. The density of states at the Fermi level, averaged over about 0.1 eV, is 1.38 per eV per atom. Its spin polarisation is 100%, in favour of the majority spin. It is a half-metal: the minority spin has a gap of 2.41 eV, with the Fermi level 0.58 eV above the gap's lower edge. But LDA puts europium's filled 4f states too high, which often closes a gap, and makes what is said of the two spins unreliable. The electrons here nearly fill whole bands, so the real crystal may well be a semiconductor."], "on_the_method": {"caveats": ["A moment of about 6 μB marks Eu as trivalent, or nearly so. The real trivalent ion has no moment in its ground state, since its orbital moment, which is left out here, cancels its spin. Functionals also tend to put its one empty majority-spin 4f level too low, which can make a gap far too narrow.", "The density of states at the Fermi level, averaged over about 0.1 eV, is 1.38 per eV per atom. Its spin polarisation is 100%, in favour of the majority spin. It is a half-metal: the minority spin has a gap of 2.41 eV, with the Fermi level 0.58 eV above the gap's lower edge. But LDA puts europium's filled 4f states too high, which often closes a gap, and makes what is said of the two spins unreliable."]}}, "run_times": {"this_calculation": ["LDA single point, 16 runs (14 atoms, spin-polarised): from 7 s to 23 s (both of those: 4×4×4 k-mesh, light settings) on 4 vCPUs (AMD EPYC), summing to 4.1 min.", "LDA single point, 3 runs (28 atoms, spin-polarised): from 19 s (54 k-points, light settings) to 47 s (150 k-points) on 16 vCPUs (AMD EPYC), summing to 1.9 min.", "LDA relaxation, 2 runs (5×5×5 k-mesh, spin-polarised): 7 s (14 atoms, 5 steps) and 76 s (28 atoms, 4 steps) on 16 vCPUs (AMD EPYC).", "LDA single point with band energies, 2 runs (14 atoms, 7×7×7 k-mesh, bands at 47 k-points, spin-polarised): 15 to 18 s each on 16 vCPUs (AMD EPYC).", "LDA single point with band energies (14 atoms, 7×7×7 k-mesh, bands at 11 k-points, spin-polarised): 24 s on 4 vCPUs (AMD EPYC).", "Together these used 78 vCPU-minutes."]}}